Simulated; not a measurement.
{"step": "Si2H6* + Br* → SiH3SiH2* + HBr*", "face": "HfSi(210)", "about": "Part of a network of reactions for the thermal atomic layer deposition of HfSi on itself. The slab was cut from the crystal at rev-vdW-DF2's lattice (a = 6.878, b = 3.778, c = 5.234 Å), and is 6.0 Å thick, with its lowest 42% of atoms held and Si outermost. In rev-vdW-DF2 it had the lowest surface energy of 39 endings of 9 low-index faces that aren't polar, each in its smallest cell, at chemical potentials midway between those of the film's equilibria with its two neighbouring solids. In rev-vdW-DF2's tests of this slab with Cl, CO and an adatom, a finer k-mesh than the energies' moved an energy of adsorption by up to 0.004 eV (0.2%), a wider cell (where the site was the same) by 0.009 eV (0.5%), and more held layers by 0.07 eV (4.1%), where the percentages are of those energies' mean size.", "method": "Plane-wave PAW DFT in our DFT code. rev-vdW-DF2 made the structures and vibrations, from starts that learned potentials proposed, and r²SCAN+rVV10, optB88-vdW and RPBE are single points on those structures. optB88-vdW is close kin to rev-vdW-DF2, so their agreement shows little, and RPBE has no dispersion, so it binds large fragments too weakly. A star marks what is adsorbed. Each fragment is alone in its cell on a clean face, where a film that grows is crowded and rough. Energies are electronic, with no zero-point energy unless they say so. The slab is Hf24Si24, with its lowest 20 atoms held, in a cell of 1.07 nm² by 25 Å, with a dipole correction. Its k-mesh is 2×2 shifted for structures and 3×3 for energies, which are extrapolated from a Gaussian smearing of 0.2 eV. Each energy had a search for lower electronic states. rev-vdW-DF2's also tested for a magnet, and the other methods have spin only where it found one. Wavenumbers are with the slab held still, so by the reduced mass the stretch of a bond to one of its atoms is too low, by up to about half where that atom is much the lighter. Reactants and products are each at their lowest found, and apart, from runs that aren't among those timed here. For a metal complex that any cycle doses, a whole silane, H2, O2, O3 and N2O, that is only among the forms in which it lands from the gas. Atoms count as bonded within 1.22 times the sum of their covalent radii plus 0.1 Å, and hollows of different stacking aren't told apart.", "search": "The learned potential PET-MAD began 36 scans and 80 guesses with the bonds half made, and refined the lowest. Another learned potential climbed from 32 copies of the lowest tops. DFT tried 2 of the lowest paths, and a lower one may exist. Moves between sites and conformers are taken to be faster than the step. One calculator jumped between all these structures, which is the likely cause of any warning on its trajectory's energy.", "known_errors": ["Against 15 barriers of small molecules on Ru, Rh, Ir and NiAl, derived from measurements (three are those of functionals that match molecular beams, one of them RPBE), the mean absolute error was 0.41 eV (46% of the mean size) in rev-vdW-DF2, 0.50 (55%) in r²SCAN+rVV10, 0.35 (39%) in optB88-vdW and 0.16 (18%) in RPBE. On average rev-vdW-DF2 put the 7 from the gas 0.56 eV (77%) too low, the 5 splittings on the surface 0.29 eV (31%) too low and the 3 recombinations 0.28 eV (22%) too high. In rev-vdW-DF2, 29 differences between them of over 0.2 eV (0.87 on average) were 58% off, and 86% had the right sign. So rev-vdW-DF2 missed our pass mark (0.2 eV and 25%, with differences under 50% off and 85% right in sign). RPBE met it. Trends between faces are barely tested. No measured case had a halogen, a precursor or a large ligand, or was on Mo or a silicide.", "A random 162 steps were searched again on PET-MAD alone, about three times as hard and from another seed. In rev-vdW-DF2 its top was over 0.1 eV lower (about 14% of a typical barrier) in 24, and that much higher in 11. Only 10 of the lower ones were converged saddles that lead to the products, and those were at most 0.5 eV lower.", "As a test of the program alone, VASP made r²SCAN+rVV10 single points on the same structures for 1099 steps of smaller fragments without spin. Its barriers differed from our DFT code's by a mean 0.004 eV (0.6% of their mean size), and by at most 0.03."], "outcome": "The top is a saddle that was converged on DFT's forces, with a negative curvature along its mode. DFT relaxations from its two sides gave the structures before and after it. Those could stop at 0.05 eV/Å, so either may be a shelf and no true minimum.", "top_above_the_reactants_eV": {"rev-vdW-DF2": 1.71, "r²SCAN+rVV10": 1.84, "optB88-vdW": 1.83, "RPBE": 1.84, "range": "0.13 eV, 7% of their mean size (0.13 eV without RPBE)"}, "reaction_energy_eV": {"rev-vdW-DF2": 1.24, "r²SCAN+rVV10": 1.25, "optB88-vdW": 1.36, "RPBE": 1.24, "range": "0.12 eV, 9% of their mean size (0.12 eV without RPBE)", "signs": "agree"}, "rates": {"about": "By transition-state theory, at kT/h over the highest in free energy of the top and the two sides, with no tunnelling, diffusion or count of equivalent paths. Where two fragments meet, a constant is per site, and is to be multiplied by both coverages. The adsorbate's atoms vibrate harmonically on a rigid slab, with imaginary modes and those under 50 cm⁻¹ raised to that, which understates the entropy of what is loosely bound.", "°C": [200, 300, 400], "forward": {"rev-vdW-DF2_zero_point_change_to_the_top_eV": -0.14, "rev-vdW-DF2_prefactor_over_the_top_at_300_°C_per_s": "8.8e+12", "log10_rate_constant_per_s": {"rev-vdW-DF2": [-3.9, -0.9, 1.3], "r²SCAN+rVV10": [-5.2, -2.0, 0.3], "optB88-vdW": [-5.1, -1.9, 0.4], "RPBE": [-5.2, -2.0, 0.3], "range": [1.3, 1.1, 1.0], "range_without_RPBE": [1.3, 1.1, 1.0]}}, "backward": {"rev-vdW-DF2_zero_point_change_to_the_top_eV": -0.1, "rev-vdW-DF2_prefactor_over_the_top_at_300_°C_per_s": "4.7e+12", "log10_rate_constant_per_s": {"rev-vdW-DF2": [8.7, 9.4, 9.9], "r²SCAN+rVV10": [7.4, 8.4, 9.1], "optB88-vdW": [8.6, 9.4, 9.9], "RPBE": [7.4, 8.3, 9.0], "range": [1.3, 1.1, 0.9], "range_without_RPBE": [1.3, 1.0, 0.8]}}}, "in_rev-vdW-DF2": {"apart": {"Si2H6*": "Si to 2 Hf (×2); H to 1 Hf (×2)", "Br*": "Br to 1 Hf", "HBr*": "Br to 1 Hf", "SiH3SiH2*": "Si to 2 Hf and 1 Si; H to 1 Hf (×2); Si to 2 Hf"}, "along_the_path": {"before": {"eV_against_the_top_on_the_structures_mesh": -1.65, "parting_Si1–H2_Å": 1.5, "forming_H2–Br9_Å": 3.57, "bonded": "Si to 2 Hf (×2); H to 1 Hf (×2); Br to 1 Hf"}, "top": {"eV_against_the_top_on_the_structures_mesh": 0.0, "parting_Si1–H2_Å": 2.19, "forming_H2–Br9_Å": 1.62, "bonded": "Si to 2 Hf and 1 Si; H to 1 Hf (×2); Si to 2 Hf; Br to 1 Hf"}, "after": {"eV_against_the_top_on_the_structures_mesh": -0.47, "parting_Si1–H2_Å": 4.4, "forming_H2–Br9_Å": 1.46, "bonded": "Si to 2 Hf and 1 Si (×2); H to 1 Hf (×2); Br to 1 Hf"}}, "at_the_top": {"bonds_to_the_slab_Å": {"Si1–Si(s)": [2.54], "Si1–Hf(s)": [2.72, 2.74], "H3–Hf(s)": [2.01], "Si5–Hf(s)": [2.8, 2.83], "H7–Hf(s)": [2.01], "Br9–Hf(s)": [2.93]}, "own_bonds_Å": {"Si1–H3": 1.62, "Si1–H4": 1.5, "Si1–Si5": 2.77, "Si5–H6": 1.51, "Si5–H7": 1.62, "Si5–H8": 1.5, "H2–Br9": 1.62}, "bader_charge_e": -1.09, "bader_charges_e": {"Si1": 0.83, "H2": 0.07, "H3": -0.64, "H4": -0.61, "Si5": 1.5, "H6": -0.65, "H7": -0.65, "H8": -0.64, "Br9": -0.3}, "work_function_eV": {"clean": 4.4, "with_it": 4.66}, "d_band_centre_of_the_bonded_atoms_when_clean_eV": 1.39, "largest_move_of_a_slab_atom_Å": 0.15, "wavenumbers_cm-1": "595i 42 61 95 99 169 212 253 258 334 386 410 489 571 588 649 670 681 787 903 1264 1307 1453 1506 2047 2084 2099", "structure_Å": "Si1 0.00 0.00 1.52; H2 1.74 -1.25 1.99; H3 1.18 1.12 1.57; H4 -0.54 0.32 2.89; Si5 -1.30 -2.44 1.69; H6 -2.51 -1.95 2.45; H7 -1.78 -3.98 1.57; H8 -0.24 -2.67 2.73; Br9 3.07 -2.10 2.35; Hf(s) -0.80 -1.21 -0.78; Hf(s) 1.36 1.40 -0.41; Si(s) -1.48 1.38 -0.01; Hf(s) -1.46 -4.37 -0.37; Hf(s) 3.69 -3.21 -0.29"}}, "run_times": ["a search for a fragment's poses with the learned potential PET-MAD (56 atoms): 236 s on 16 vCPUs (AMD EPYC).", "a search for a step's saddles with the learned potential PET-MAD (57 atoms): 2,157 s on 16 vCPUs (Intel Xeon).", "rev-vdW-DF2 search for a saddle and its ends in our DFT code, with the learned potential PET-MAD choosing the steps, 2 runs (57 atoms): 387 to 3,852 s each on 16 vCPUs (AMD EPYC, Intel Xeon).", "rev-vdW-DF2 relaxation of a slab in our DFT code (48 atoms): 69 s on 16 vCPUs (Intel Xeon).", "rev-vdW-DF2 single point on a slab in our DFT code, with a search for lower electronic states, 3 runs (48 to 57 atoms): 46 to 281 s each on 16 vCPUs (AMD EPYC).", "r²SCAN+rVV10 single point on a slab in our DFT code, with a search for lower electronic states, 2 runs (48 to 57 atoms): 94 to 115 s each on 16 vCPUs (AMD EPYC).", "optB88-vdW single point on a slab in our DFT code, with a search for lower electronic states, 2 runs (48 to 57 atoms): 44 to 55 s each on 16 vCPUs (Intel Xeon).", "RPBE single point on a slab in our DFT code, with a search for lower electronic states, 2 runs (48 to 57 atoms): 27 to 33 s each on 16 vCPUs (AMD EPYC).", "searches for saddles and their ends with a learned potential, and not DFT (57 atoms): 19 s on one shared H100.", "rev-vdW-DF2 force constants of an adsorbate by finite differences in our DFT code, 2 runs (57 atoms): 317 to 346 s each on 16 vCPUs (AMD EPYC, Intel Xeon)."]}